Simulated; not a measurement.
{"series": "Capture at the levels of Ge_Al–Mg_Al in wurtzite AlN", "what_changes": "the charge", "about": "These values are gathered from the members' own records, and the series may have further members that aren't given here. A pair of members is compared in the methods that have both. The methods disagree on it if two put it in opposite orders, each by more than any stated margin, and it's otherwise too close to tell if one is within that margin. Signs are counted likewise. A percentage is null where the mean size is within the margin. Agreement between methods doesn't show that they're right.", "quantities": [{"quantity": "the level above the valence band, in eV", "methods_and_checks": ["DFT, in supercells of 120 to 224 sites, with the screened hybrid HSE06, r²SCAN with 1/ε∞ of exact exchange (DD-r²SCAN), the middle-range hybrid HISS and plain r²SCAN. Each has its own band edges and its own curves, along the line between the two charges' minima. A small v is a vacancy. HSE06's levels passed their lab check, missing 55 measured ones, mostly in Si, Ge and GaN, by 0.13 eV on average (10% of the gap), while HISS's and r²SCAN's failed it. HSE06's differences within a host missed by 0.14 eV, nearly their own mean size, its only three in oxides were about 0.4 eV too shallow, and no gate oxide or silicon nitride was checked."], "members": [{"member": "(+1/0)", "note": "It's outside the gap in r²SCAN.", "HSE06": 0.21, "DD-r²SCAN": 0.71, "HISS": 0.61, "r²SCAN": -0.15}, {"member": "(-1/-2)", "note": "-1 is never the stable charge. Its own record has further notes.", "HSE06": 4.74, "DD-r²SCAN": 5.31, "HISS": 5.24, "r²SCAN": 4.21}], "agreement": {"margin": 0.03, "all methods": {"on_each_member's_sign": {"agree": 1, "disagree": 1}, "on_each_pair's_order": {"agree": 1, "disagree": 0}}, "DD-r²SCAN against HSE06": {"on_each_member's_sign": {"agree": 2, "disagree": 0}, "on_each_pair's_order": {"agree": 1, "disagree": 0}, "mean_difference": 0.535, "mean_absolute_difference_as_percent_of_the_mean_size": 21.6, "mean_absolute_difference_in_changes_between_members_as_percent_of_their_mean_size": 1.5}, "HISS against HSE06": {"on_each_member's_sign": {"agree": 2, "disagree": 0}, "on_each_pair's_order": {"agree": 1, "disagree": 0}, "mean_difference": 0.45, "mean_absolute_difference_as_percent_of_the_mean_size": 18.2, "mean_absolute_difference_in_changes_between_members_as_percent_of_their_mean_size": 2.2}, "r²SCAN against HSE06": {"on_each_member's_sign": {"agree": 1, "disagree": 1}, "on_each_pair's_order": {"agree": 1, "disagree": 0}, "mean_difference": -0.445, "mean_absolute_difference_as_percent_of_the_mean_size": 18.0, "mean_absolute_difference_in_changes_between_members_as_percent_of_their_mean_size": 3.8}}}, {"quantity": "the mean of the two charges' relaxation energies, in eV", "methods_and_checks": ["DFT, in supercells of 120 to 224 sites, with the screened hybrid HSE06, r²SCAN with 1/ε∞ of exact exchange (DD-r²SCAN), the middle-range hybrid HISS and plain r²SCAN. Each has its own band edges and its own curves, along the line between the two charges' minima. A small v is a vacancy. These missed their lab check: 20 in HSE06, mostly in GaN, were too large by 0.17 eV on average (53% of their mean), as an offset and not a factor, though changes within a host were good to 28%."], "members": [{"member": "(+1/0)", "note": "HSE06's and r²SCAN's rest on an extended curve.", "HSE06": 0.69, "DD-r²SCAN": 0.81, "HISS": 0.91, "r²SCAN": 0.41}, {"member": "(-1/-2)", "note": "-1 is never the stable charge. Its own record has further notes.", "HSE06": 1.53, "DD-r²SCAN": 1.63, "HISS": 1.71, "r²SCAN": 1.45}], "agreement": {"margin": 0.03, "all methods": {"on_each_member's_sign": {"agree": 2, "disagree": 0}, "on_each_pair's_order": {"agree": 1, "disagree": 0}}, "DD-r²SCAN against HSE06": {"on_each_member's_sign": {"agree": 2, "disagree": 0}, "on_each_pair's_order": {"agree": 1, "disagree": 0}, "mean_difference": 0.11, "mean_absolute_difference_as_percent_of_the_mean_size": 9.9, "mean_absolute_difference_in_changes_between_members_as_percent_of_their_mean_size": 2.4}, "HISS against HSE06": {"on_each_member's_sign": {"agree": 2, "disagree": 0}, "on_each_pair's_order": {"agree": 1, "disagree": 0}, "mean_difference": 0.2, "mean_absolute_difference_as_percent_of_the_mean_size": 18.0, "mean_absolute_difference_in_changes_between_members_as_percent_of_their_mean_size": 4.8}, "r²SCAN against HSE06": {"on_each_member's_sign": {"agree": 2, "disagree": 0}, "on_each_pair's_order": {"agree": 1, "disagree": 0}, "mean_difference": -0.18, "mean_absolute_difference_as_percent_of_the_mean_size": 16.2, "mean_absolute_difference_in_changes_between_members_as_percent_of_their_mean_size": 23.8}}}]}